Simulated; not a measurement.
{"formula": "Sc6GeSb2Se3", "space_group": "C2/m", "property": "optical response and colour of a metal", "method": {"name": "r²SCAN", "program": "dft", "known_error": "In our tests on 21 metals, its reflectance near 633 nm missed the measured one by 4 percentage points in the median, but by 19 to 28 in copper, TiN and AuAl₂, and in an earlier test by 38 in VN."}, "notes": ["The spectrum is that of independent particles, without local fields or spin–orbit coupling. The free electrons' damping isn't calculated, but taken as 0.1 eV. The transitions between bands are smeared by 0.1 eV, and their lifetimes, which would smooth peaks and dips, are left out.", "A reflectance is a flat surface's at normal incidence, and the colour is that of its mirror reflection in daylight. They and ε are means over polarisations. The film is free-standing and has that mean ε, and the sunlight is AM1.5G. The sphere is far smaller than the wavelength, and a value for a range is a mean over photon energy.", "The lowest plasmon is taken as the first energy at which ε₁ rises through zero with an ε₂ under 2, or under 5 if that zero is sharp. The strongest peak of energy loss can lie far higher. Over 8 eV ε₁ often grazes zero, so the plasmon can be many eV wide, and another zero could have counted. Its energy hasn't been tested against measurement."], "structure": {"cell": {"a": 17.381, "b": 3.963, "c": 7.984, "beta": 103.39}, "sites": [["Sc", "4i", 0.1585, 0, 0.0717], ["Sc", "4i", 0.1614, 0, 0.5899], ["Sc", "4i", 0.4979, 0, 0.2333], ["Ge", "2a", 0, 0, 0], ["Sb", "4i", 0.3323, 0, 0.6652], ["Se", "2c", 0, 0, 0.5], ["Se", "4i", 0.3322, 0, 0.1649]], "relaxed_in": "r²SCAN", "starting_structure": "a calculated one from the Alexandria database"}, "values": {"unscreened_plasma_energy_of_free_electrons_eV": 3.67, "least_unscreened_plasma_energy_over_polarisations_eV": 3.54, "polarisation_of_plasmon_and_onset": "none, as they are those of the mean ε", "lowest_plasmon_eV": 17.1, "interband_onset_eV": null, "reflectance_percent": {"450 nm": 38, "550 nm": 38, "633 nm": 38, "650 nm": 38}, "permittivity_at_633_nm": {"ε1": 6.5, "ε2": 11}, "interband_ε2": {"0.5 eV": 6.4, "0.75 eV": 3.8, "1 eV": 6.2, "1.25 eV": 7.8, "1.5 eV": 9.8, "2 eV": 11, "3 eV": 10, "5 eV": 7.9}, "colour_CIELAB": {"L*": 68, "a*": 0, "b*": 1, "C*": 1}, "sunlight_absorbed_by_an_opaque_piece_percent": 59, "daylight_through_a_10_nm_film_percent": 37, "width_of_hyperbolic_range_eV": 0.0, "absorption_of_a_small_sphere_in_water_um2_per_um3": {"400 to 700 nm": 15, "700 to 1350 nm": 7.6}, "mean_interband_ε2_from_800_to_2500_nm": 6.4}, "ground_state": {"method": "r²SCAN", "program": "dft", "energy_above_hull_meV_per_atom": 33, "magnetic_order": "none"}, "notes_on_the_results": {"notes": ["The free electrons' plasma energy is 3.67 eV (3.8 along b, 3.6 perpendicular to the bc plane and 3.5 along c). The mean ε₁ first rises through zero at 0.93 eV, but with an ε₂ of 7.0 that is too damped to count as a plasmon. The lowest zero that is sharp, or has little loss, is the plasmon at 17.10 eV.", "Up to 8 eV, the mean ε₂ of the transitions between bands has a local peak of 11 at 1.8 eV. It is already over 1 at 0.3 eV, the lowest energy that is looked at, so no onset is given. A clear window, in which it stays under 1 just above the plasmon, is looked for only where the plasmon lies under 5 eV.", "At 633 nm, depending on the polarisation, the reflectance runs from 35 to 40%, a contrast of 5 points.", "Between 0.5 and 5 eV, a small sphere of it in water absorbs with its most prominent peak at 0.86 eV, where its cross-section for each volume is 13 μm² per μm³ and ε is −3.0 + 5.7i for the polarisation that absorbs most. By 5 eV that cross-section has risen further, to 49. The sphere's plasmon needs ε₁ near −3.5 and a small ε₂.", "From 5.68 eV to 6.32 eV, ε₁ is negative for one polarisation and positive for another, and that is the widest of several such stretches. But to count as hyperbolic it has to be larger in size than ε₂ in both, and no such range is 0.05 eV wide. Within that stretch it comes nearest at 6.08 eV, where ε is −1.1 + 6.5i along b and 0.39 + 6.6i at 36° from c."]}, "run_times": {"this_property": ["r²SCAN single point with independent-particle optics (12 atoms, 240 k-points, 120-point k-mesh for the optics, 186 bands, k·p interpolation between the k-points): 41 s on 16 vCPUs (AMD EPYC)."]}}